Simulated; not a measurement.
{"formula": "LaCu2Ge2", "space_group": "I4/mmm", "property": "Bader charges", "method": {"name": "r²SCAN, with Bader's analysis of the density", "program": "our DFT code", "known_error": "In our tests on over 100 crystals, our DFT code's and VASP's mean charges of an element differed by 0.01 e in the median, and by about 0.3 e at most, in perchlorates, where our DFT code's match a calculation with all the electrons."}, "notes": ["A Bader charge is not an oxidation state: in a salt it's usually smaller, and in an alloy it also counts how the atoms share the space.", "Our own script averages the atoms' charges, and gives any maximum of the density on a bond between two like atoms of a non-metal or metalloid to those atoms.", "Electrons between the atoms, as in an electride, count as an atom's unless the density has a maximum there."], "caution": "The crystal's structure or ground state is in some doubt; see the notes after the results.", "values": {"mean_charges_e": {"La": 1.53, "Cu": -0.17, "Ge": -0.6}, "mean_basin_volumes_Å3": {"La": 21.5, "Cu": 14.6, "Ge": 19.9}}, "structure": {"cell": {"a": 4.224, "c": 10.136}, "sites": [["La", "2a", 0, 0, 0], ["Cu", "4d", 0, 0.5, 0.25], ["Ge", "4e", 0, 0, 0.3743]], "relaxed_in": "r²SCAN", "starting_structure": "a calculated one from the Materials Project"}, "ground_state": {"method": "r²SCAN", "program": "our DFT code", "energy_above_hull_meV_per_atom": 0, "magnetic_order": "none"}, "notes_on_the_results": {"notes": ["The remaining notes are on the crystal's structure and ground state.", "Learned potentials relaxed some other structures of this formula and put them higher, and DFT didn't calculate them, so one may still be lower."]}, "run_times": {"this_property": ["Our DFT code, r²SCAN single point with Bader charges (5 atoms, 972 k-points): 14 s on 4 vCPUs (AMD EPYC)."]}}